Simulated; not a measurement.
{"material": "amorphous Sc₀.₇Ge₀.₃O₁.₆₅ on GaN", "family": "amorphous insulators on GaN and silicon carbide", "design": {"channel": "GaN", "host": "Sc", "guest": "Ge", "share": 0.3, "nitrogen": 0}, "what": "one periodic stack of amorphous Sc₀.₇Ge₀.₃O₁.₆₅ and GaN(0001), with two interfaces", "formula": "Ga120Sc30Ge13H18N120O80", "method": "Quenched from the melt with the learned potential PET-MAD, and partly relaxed in r²SCAN with the channel's inner planes held. The barriers use this stack's line-up, HSE06 edges for the channel, and dielectric-dependent PBE0 edges for the vibrating glass. The channel is two mirrored halves, whose backs are capped with hydrogen and face each other across a gap.", "check_against_measurements": {"summary": "Barriers for holes were compared with 18 photoemission values from three groups, mostly of simple oxides on GaN. A change of insulator within one group's values was 0.63 eV off, against 1.03 eV for predicting no change, but among the metal oxides alone it was hardly better than predicting no change. Barriers for electrons failed the same check (1.6 eV off, no better than no change), and oxynitrides, the interface's own dipole and the other properties are unchecked.", "properties": {"barrier for holes": {"bar": "missed, with an error in a change of 0.63 eV, where 0.5 was allowed and predicting no change gives 1.03", "least_change_taken_as_resolved": "0.65 eV"}}, "failed": {"barrier for electrons": "an error in a change of 1.63 eV, against a bar of 0.50 and 1.60 for predicting no change"}}, "known_limit": "Against 12 measured cases on GaN and SiC, ten of this method's conduction edges were within about 0.8 eV, as often high as low. MgO's was about 3 eV too low, and that of an oxide of Al and Ti 1.5 eV too high. So a change in the barrier for electrons between insulators was no better than predicting none.", "caveats": ["By our own rule, a cell is partly crystallised if its cations' strongest Bragg peak is over half a perfect crystal's. Glassy ones have 0.15 to 0.4 of it, and some lie between.", "The hybrid's gaps of these glasses can miss those of real films by about 2 eV either way. Silica's is 9.9 eV against a measured 8.9 (Afanas'ev and Stesmans, 2000), and MgO's barriers on GaN are 2.3 eV for holes and 0.1 for electrons, against a measured 1.2 and 2.8 (Supardan and colleagues, 2019)."], "quench_ps": 13.8, "partly_crystallised": false, "strongest_bragg_peak_of_the_cations": 0.314, "barriers_ev": {"electrons": 1.747, "holes": 1.081}, "r2scan_gap_at_one_k_point_ev": 2.297, "largest_force_left_ev_angstrom": 0.07, "structure_from_learned_potential": {"lattice_angstrom": [[9.567, 5.524, 0.0], [-9.567, 5.524, 0.0], [0.0, 0.0, 46.271]], "sites_fractional": [["Ga", 0.9984, 0.5009, 0.6046], ["Ga", 0.166, 0.8332, 0.6052], ["Ga", 0.9964, 0.004, 0.6063], ["Ga", 0.1614, 0.3311, 0.6061], ["Ga", 0.3307, 0.6688, 0.6052], ["Ga", 0.3319, 0.1654, 0.6069], ["Ga", 0.496, 0.4996, 0.6045], ["Ga", 0.6656, 0.8356, 0.6066], ["Ga", 0.4996, 0.0023, 0.6093], ["Ga", 0.6635, 0.3377, 0.607], ["Ga", 0.8297, 0.6684, 0.6054], ["Ga", 0.8325, 0.1687, 0.6068], ["N", 0.1645, 0.6674, 0.5915], ["N", 0.3336, 0.9998, 0.593], ["N", 0.1659, 0.1661, 0.5922], ["N", 0.3274, 0.4999, 0.5923], ["N", 0.4984, 0.8361, 0.5931], ["N", 0.4969, 0.3321, 0.5922], ["N", 0.6629, 0.6683, 0.5917], ["N", 0.8304, 0.002, 0.5923], ["N", 0.6659, 0.1708, 0.5939], ["N", 0.8312, 0.5015, 0.5924], ["N", 0.9988, 0.8363, 0.5932], ["N", 0.9973, 0.3338, 0.592], ["Ga", 0.1666, 0.6668, 0.5496], ["Ga", 0.3343, 0.0003, 0.5507], ["Ga", 0.1669, 0.1664, 0.5503], ["Ga", 0.3322, 0.4998, 0.5501], ["Ga", 0.5002, 0.8344, 0.5508], ["Ga", 0.4996, 0.3326, 0.5502], ["Ga", 0.6661, 0.6673, 0.55], ["Ga", 0.8329, 0.0003, 0.5503], ["Ga", 0.6664, 0.167, 0.5512], ["Ga", 0.8326, 0.4998, 0.5502], ["Ga", 1.0, 0.834, 0.5505], ["Ga", 0.9996, 0.3329, 0.5501], ["N", 0.0, 0.5, 0.5364], ["N", 0.1667, 0.8333, 0.5364], ["N", 0.0, 0.0, 0.5364], ["N", 0.1667, 0.3333, 0.5364], ["N", 0.3333, 0.6667, 0.5364], ["N", 0.3333, 0.1667, 0.5364], ["N", 0.5, 0.5, 0.5364], ["N", 0.6667, 0.8333, 0.5364], ["N", 0.5, 0.0, 0.5364], ["N", 0.6667, 0.3333, 0.5364], ["N", 0.8333, 0.6667, 0.5364], ["N", 0.8333, 0.1667, 0.5364], ["Ga", 0.0, 0.5, 0.4941], ["Ga", 0.1667, 0.8333, 0.4941], ["Ga", 0.0, 0.0, 0.4941], ["Ga", 0.1667, 0.3333, 0.4941], ["Ga", 0.3333, 0.6667, 0.4941], ["Ga", 0.3333, 0.1667, 0.4941], ["Ga", 0.5, 0.5, 0.4941], ["Ga", 0.6667, 0.8333, 0.4941], ["Ga", 0.5, 0.0, 0.4941], ["Ga", 0.6667, 0.3333, 0.4941], ["Ga", 0.8333, 0.6667, 0.4941], ["Ga", 0.8333, 0.1667, 0.4941], ["N", 0.1667, 0.6667, 0.4803], ["N", 0.3333, 1.0, 0.4803], ["N", 0.1667, 0.1667, 0.4803], ["N", 0.3333, 0.5, 0.4803], ["N", 0.5, 0.8333, 0.4803], ["N", 0.5, 0.3333, 0.4803], ["N", 0.6667, 0.6667, 0.4803], ["N", 0.8333, 1.0, 0.4803], ["N", 0.6667, 0.1667, 0.4803], ["N", 0.8333, 0.5, 0.4803], ["N", 0.0, 0.8333, 0.4803], ["N", 1.0, 0.3333, 0.4803], ["Ga", 0.1667, 0.6667, 0.438], ["Ga", 0.3333, 1.0, 0.438], ["Ga", 0.1667, 0.1667, 0.438], ["Ga", 0.3333, 0.5, 0.438], ["Ga", 0.5, 0.8333, 0.438], ["Ga", 0.5, 0.3333, 0.438], ["Ga", 0.6667, 0.6667, 0.438], ["Ga", 0.8333, 1.0, 0.438], ["Ga", 0.6667, 0.1667, 0.438], ["Ga", 0.8333, 0.5, 0.438], ["Ga", 0.0, 0.8333, 0.438], ["Ga", 1.0, 0.3333, 0.438], ["N", 0.0, 0.5, 0.4242], ["N", 0.1667, 0.8333, 0.4242], ["N", 0.0, 0.0, 0.4242], ["N", 0.1667, 0.3333, 0.4242], ["N", 0.3333, 0.6667, 0.4242], ["N", 0.3333, 0.1667, 0.4242], ["N", 0.5, 0.5, 0.4242], ["N", 0.6667, 0.8333, 0.4242], ["N", 0.5, 0.0, 0.4242], ["N", 0.6667, 0.3333, 0.4242], ["N", 0.8333, 0.6667, 0.4242], ["N", 0.8333, 0.1667, 0.4242], ["Ga", 0.0, 0.5, 0.3819], ["Ga", 0.1667, 0.8333, 0.3819], ["Ga", 0.0, 0.0, 0.3819], ["Ga", 0.1667, 0.3333, 0.3819], ["Ga", 0.3333, 0.6667, 0.3819], ["Ga", 0.3333, 0.1667, 0.3819], ["Ga", 0.5, 0.5, 0.3819], ["Ga", 0.6667, 0.8333, 0.3819], ["Ga", 0.5, 0.0, 0.3819], ["Ga", 0.6667, 0.3333, 0.3819], ["Ga", 0.8333, 0.6667, 0.3819], ["Ga", 0.8333, 0.1667, 0.3819], ["N", 0.1667, 0.6667, 0.368], ["N", 0.3333, 1.0, 0.368], ["N", 0.1667, 0.1667, 0.368], ["N", 0.3333, 0.5, 0.368], ["N", 0.5, 0.8333, 0.368], ["N", 0.5, 0.3333, 0.368], ["N", 0.6667, 0.6667, 0.368], ["N", 0.8333, 1.0, 0.368], ["N", 0.6667, 0.1667, 0.368], ["N", 0.8333, 0.5, 0.368], ["N", 0.0, 0.8333, 0.368], ["N", 1.0, 0.3333, 0.368], ["H", 0.3333, 1.0, 0.346], ["H", 0.1667, 0.1667, 0.346], ["H", 0.3333, 0.5, 0.346], ["H", 0.5, 0.8333, 0.346], ["H", 0.6667, 0.6667, 0.346], ["H", 0.6667, 0.1667, 0.346], ["H", 0.8333, 0.5, 0.346], ["H", 0.0, 0.8333, 0.346], ["H", 1.0, 0.3333, 0.346], ["Ga", 0.0014, 0.4985, 0.0011], ["Ga", 0.1658, 0.8364, 0.0008], ["Ga", 0.0034, 0.9998, 0.0013], ["Ga", 0.1687, 0.3352, 0.9988], ["Ga", 0.335, 0.6664, 0.002], ["Ga", 0.3342, 0.1693, 0.0013], ["Ga", 0.5023, 0.4977, 0.9978], ["Ga", 0.6728, 0.8315, 0.9981], ["Ga", 0.4984, 0.9962, 0.0021], ["Ga", 0.6671, 0.3275, 0.0008], ["Ga", 0.8321, 0.6601, 0.9995], ["Ga", 0.834, 0.1609, 0.0007], ["N", 0.1674, 0.6684, 0.0141], ["N", 0.3333, 0.0013, 0.0148], ["N", 0.1679, 0.1705, 0.0143], ["N", 0.3369, 0.5, 0.0132], ["N", 0.5046, 0.8306, 0.0136], ["N", 0.5044, 0.3339, 0.0138], ["N", 0.6665, 0.6634, 0.0134], ["N", 0.835, 0.9969, 0.0142], ["N", 0.6672, 0.1623, 0.0141], ["N", 0.8334, 0.4934, 0.0141], ["N", 0.9977, 0.8288, 0.0139], ["N", 1.0, 0.3303, 0.0135], ["Ga", 0.1667, 0.6671, 0.0564], ["Ga", 0.3332, 0.0004, 0.0567], ["Ga", 0.1668, 0.1677, 0.0563], ["Ga", 0.3343, 0.4994, 0.0558], ["Ga", 0.5016, 0.8328, 0.0561], ["Ga", 0.5009, 0.3342, 0.056], ["Ga", 0.6663, 0.6662, 0.0554], ["Ga", 0.8331, 0.999, 0.0562], ["Ga", 0.6671, 0.1665, 0.0564], ["Ga", 0.8333, 0.4994, 0.0563], ["Ga", 0.9993, 0.8323, 0.0562], ["Ga", 0.0003, 0.3327, 0.0559], ["N", 0.0, 0.5, 0.07], ["N", 0.1667, 0.8333, 0.07], ["N", 0.0, 0.0, 0.07], ["N", 0.1667, 0.3333, 0.07], ["N", 0.3333, 0.6667, 0.07], ["N", 0.3333, 0.1667, 0.07], ["N", 0.5, 0.5, 0.07], ["N", 0.6667, 0.8333, 0.07], ["N", 0.5, 0.0, 0.07], ["N", 0.6667, 0.3333, 0.07], ["N", 0.8333, 0.6667, 0.07], ["N", 0.8333, 0.1667, 0.07], ["Ga", 0.0, 0.5, 0.1123], ["Ga", 0.1667, 0.8333, 0.1123], ["Ga", 0.0, 0.0, 0.1123], ["Ga", 0.1667, 0.3333, 0.1123], ["Ga", 0.3333, 0.6667, 0.1123], ["Ga", 0.3333, 0.1667, 0.1123], ["Ga", 0.5, 0.5, 0.1123], ["Ga", 0.6667, 0.8333, 0.1123], ["Ga", 0.5, 0.0, 0.1123], ["Ga", 0.6667, 0.3333, 0.1123], ["Ga", 0.8333, 0.6667, 0.1123], ["Ga", 0.8333, 0.1667, 0.1123], ["N", 0.1667, 0.6667, 0.1261], ["N", 0.3333, 1.0, 0.1261], ["N", 0.1667, 0.1667, 0.1261], ["N", 0.3333, 0.5, 0.1261], ["N", 0.5, 0.8333, 0.1261], ["N", 0.5, 0.3333, 0.1261], ["N", 0.6667, 0.6667, 0.1261], ["N", 0.8333, 1.0, 0.1261], ["N", 0.6667, 0.1667, 0.1261], ["N", 0.8333, 0.5, 0.1261], ["N", 0.0, 0.8333, 0.1261], ["N", 1.0, 0.3333, 0.1261], ["Ga", 0.1667, 0.6667, 0.1684], ["Ga", 0.3333, 1.0, 0.1684], ["Ga", 0.1667, 0.1667, 0.1684], ["Ga", 0.3333, 0.5, 0.1684], ["Ga", 0.5, 0.8333, 0.1684], ["Ga", 0.5, 0.3333, 0.1684], ["Ga", 0.6667, 0.6667, 0.1684], ["Ga", 0.8333, 1.0, 0.1684], ["Ga", 0.6667, 0.1667, 0.1684], ["Ga", 0.8333, 0.5, 0.1684], ["Ga", 0.0, 0.8333, 0.1684], ["Ga", 1.0, 0.3333, 0.1684], ["N", 0.0, 0.5, 0.1822], ["N", 0.1667, 0.8333, 0.1822], ["N", 0.0, 0.0, 0.1822], ["N", 0.1667, 0.3333, 0.1822], ["N", 0.3333, 0.6667, 0.1822], ["N", 0.3333, 0.1667, 0.1822], ["N", 0.5, 0.5, 0.1822], ["N", 0.6667, 0.8333, 0.1822], ["N", 0.5, 0.0, 0.1822], ["N", 0.6667, 0.3333, 0.1822], ["N", 0.8333, 0.6667, 0.1822], ["N", 0.8333, 0.1667, 0.1822], ["Ga", 0.0, 0.5, 0.2245], ["Ga", 0.1667, 0.8333, 0.2245], ["Ga", 0.0, 0.0, 0.2245], ["Ga", 0.1667, 0.3333, 0.2245], ["Ga", 0.3333, 0.6667, 0.2245], ["Ga", 0.3333, 0.1667, 0.2245], ["Ga", 0.5, 0.5, 0.2245], ["Ga", 0.6667, 0.8333, 0.2245], ["Ga", 0.5, 0.0, 0.2245], ["Ga", 0.6667, 0.3333, 0.2245], ["Ga", 0.8333, 0.6667, 0.2245], ["Ga", 0.8333, 0.1667, 0.2245], ["N", 0.1667, 0.6667, 0.2384], ["N", 0.3333, 1.0, 0.2384], ["N", 0.1667, 0.1667, 0.2384], ["N", 0.3333, 0.5, 0.2384], ["N", 0.5, 0.8333, 0.2384], ["N", 0.5, 0.3333, 0.2384], ["N", 0.6667, 0.6667, 0.2384], ["N", 0.8333, 1.0, 0.2384], ["N", 0.6667, 0.1667, 0.2384], ["N", 0.8333, 0.5, 0.2384], ["N", 0.0, 0.8333, 0.2384], ["N", 1.0, 0.3333, 0.2384], ["H", 0.3333, 1.0, 0.2604], ["H", 0.1667, 0.1667, 0.2604], ["H", 0.3333, 0.5, 0.2604], ["H", 0.5, 0.8333, 0.2604], ["H", 0.6667, 0.6667, 0.2604], ["H", 0.6667, 0.1667, 0.2604], ["H", 0.8333, 0.5, 0.2604], ["H", 0.0, 0.8333, 0.2604], ["H", 1.0, 0.3333, 0.2604], ["O", 0.1674, 0.8173, 0.6459], ["O", 0.64, 0.6081, 0.6878], ["O", 0.0746, 0.1135, 0.9108], ["O", 0.8134, 0.7377, 0.7312], ["O", 0.8121, 0.1289, 0.9606], ["O", 0.9869, 0.2383, 0.8616], ["Ge", 0.2124, 0.8163, 0.7661], ["O", 0.0748, 0.1023, 0.7471], ["O", 0.477, 0.8494, 0.8089], ["O", 0.0285, 0.0092, 0.9622], ["Ge", 0.6691, 0.8364, 0.8695], ["O", 0.5972, 0.1652, 0.8613], ["Sc", 0.945, 0.5892, 0.8264], ["O", 0.8282, 0.9954, 0.8851], ["O", 0.588, 0.9354, 0.8646], ["Sc", 0.611, 0.7034, 0.7362], ["Ge", 0.9998, 0.1715, 0.668], ["O", 0.6605, 0.8379, 0.6465], ["Ge", 0.1615, 0.5058, 0.9437], ["Sc", 0.1748, 0.9393, 0.8332], ["Sc", 0.8469, 0.4901, 0.9333], ["O", 0.1325, 0.6414, 0.6972], ["O", 0.8242, 0.301, 0.9133], ["O", 0.1013, 0.9558, 0.7934], ["Sc", 0.8933, 0.7985, 0.7705], ["O", 0.2945, 0.7308, 0.7471], ["O", 0.4796, 0.4903, 0.6438], ["O", 0.8783, 0.9745, 0.7868], ["O", 0.1465, 0.3778, 0.7477], ["Sc", 0.2446, 0.5409, 0.7228], ["O", 0.3817, 0.1414, 0.9103], ["Sc", 0.7557, 0.1548, 0.8771], ["O", 0.6677, 0.3629, 0.6479], ["O", 0.9647, 0.6127, 0.903], ["O", 0.839, 0.2244, 0.7572], ["O", 0.2695, 0.5206, 0.8092], ["Sc", 0.5046, 0.3235, 0.9346], ["O", 0.1288, 0.2477, 0.8026], ["Ge", 0.3311, 0.843, 0.9474], ["Sc", 0.8771, 0.9677, 0.9338], ["O", 0.3367, 0.1925, 0.9621], ["O", 0.4806, 0.9573, 0.7049], ["O", 0.4856, 0.9755, 0.9623], ["Ge", 0.7063, 0.5209, 0.6669], ["O", 0.9862, 0.0105, 0.6467], ["Sc", 0.491, 0.6553, 0.6682], ["O", 0.3219, 0.8925, 0.8532], ["O", 0.7057, 0.8264, 0.959], ["O", 0.1458, 0.1668, 0.6903], ["Sc", 0.6703, 0.8877, 0.796], ["Sc", 0.8443, 0.6717, 0.8822], ["O", 0.1768, 0.5438, 0.9081], ["Ge", 0.7796, 0.2447, 0.7901], ["Sc", 0.5169, 0.0342, 0.8267], ["Sc", 0.2682, 0.1573, 0.7248], ["O", 0.7681, 0.5479, 0.8472], ["O", 0.0115, 0.5003, 0.9605], ["Ge", 0.7127, 0.1774, 0.9394], ["O", 0.8596, 0.0383, 0.6925], ["Ge", 0.1613, 0.6626, 0.6602], ["O", 0.3275, 0.1535, 0.647], ["O", 0.1938, 0.8685, 0.9603], ["Sc", 0.6524, 0.0007, 0.6777], ["Sc", 0.3105, 0.4169, 0.7773], ["O", 0.6944, 0.7837, 0.8352], ["Ge", 0.0166, 0.1054, 0.8752], ["Sc", 0.6733, 0.5978, 0.8153], ["Sc", 0.1499, 0.9854, 0.6684], ["Sc", 0.958, 0.6875, 0.7121], ["Sc", 0.85, 0.3443, 0.6746], ["O", 0.4921, 0.4187, 0.8058], ["O", 0.6598, 0.2907, 0.9582], ["O", 0.3068, 0.6763, 0.9605], ["Sc", 0.1969, 0.0544, 0.9357], ["O", 0.3181, 0.6738, 0.6462], ["O", 0.9982, 0.3095, 0.6934], ["O", 0.4329, 0.2843, 0.6991], ["O", 0.9119, 0.3858, 0.8107], ["O", 0.332, 0.5044, 0.6899], ["O", 0.8509, 0.179, 0.6471], ["Ge", 0.4593, 0.2522, 0.7944], ["O", 0.3511, 0.2435, 0.7655], ["O", 0.0585, 0.7746, 0.7492], ["O", 0.5133, 0.4884, 0.9579], ["O", 0.6765, 0.4843, 0.9138], ["O", 0.0291, 0.758, 0.8554], ["O", 0.8228, 0.5052, 0.6918], ["O", 0.619, 0.2486, 0.79], ["O", 0.6819, 0.1921, 0.6907], ["O", 0.8069, 0.6686, 0.6446], ["O", 0.616, 0.0542, 0.9131], ["O", 0.3768, 0.1087, 0.8181], ["Sc", 0.6801, 0.655, 0.9356], ["O", 0.0124, 0.5142, 0.6448], ["Sc", 0.2975, 0.7038, 0.8229], ["O", 0.6312, 0.6987, 0.8924], ["Sc", 0.8046, 0.8336, 0.6782], ["O", 0.0967, 0.0456, 0.8526], ["O", 0.8153, 0.6155, 0.9614], ["O", 0.1474, 0.3015, 0.6454], ["O", 0.8736, 0.8067, 0.9162], ["O", 0.6058, 0.8046, 0.699], ["Sc", 0.146, 0.6829, 0.8839], ["Ge", 0.0599, 0.087, 0.7853], ["Ge", 0.4575, 0.899, 0.7398], ["O", 0.7207, 0.0946, 0.8121], ["O", 0.4152, 0.561, 0.7472], ["O", 0.1806, 0.3753, 0.9595], ["O", 0.1181, 0.567, 0.8476], ["O", 0.1693, 0.7552, 0.8019], ["O", 0.5947, 0.8835, 0.7541], ["Sc", 0.0815, 0.3788, 0.8277], ["O", 0.3737, 0.9769, 0.7613], ["O", 0.9825, 0.8317, 0.6866], ["Sc", 0.3286, 0.3341, 0.6699], ["O", 0.3084, 0.8397, 0.9106], ["Sc", 0.445, 0.0237, 0.8883], ["Sc", 0.9734, 0.2072, 0.7316], ["Sc", 0.4742, 0.1327, 0.6808], ["O", 0.2755, 0.0136, 0.701], ["O", 0.6733, 0.7156, 0.7798], ["O", 0.5176, 0.0212, 0.6485], ["O", 0.8542, 0.6376, 0.7955]]}, "structure_after_r2scan": {"lattice_angstrom": [[9.567, 5.524, 0.0], [-9.567, 5.524, 0.0], [0.0, 0.0, 46.271]], "sites_fractional": [["Ga", 0.9998, 0.5009, 0.6047], ["Ga", 0.1671, 0.8331, 0.6054], ["Ga", 0.9978, 0.0038, 0.6065], ["Ga", 0.1626, 0.3309, 0.6063], ["Ga", 0.332, 0.6688, 0.6056], ["Ga", 0.3327, 0.1653, 0.6072], ["Ga", 0.4964, 0.4995, 0.6047], ["Ga", 0.6665, 0.8355, 0.6069], ["Ga", 0.5009, 0.0024, 0.6096], ["Ga", 0.6651, 0.3382, 0.6069], ["Ga", 0.8314, 0.6688, 0.6051], ["Ga", 0.8337, 0.1687, 0.607], ["N", 0.1659, 0.6676, 0.5916], ["N", 0.3347, 0.9998, 0.5932], ["N", 0.167, 0.1663, 0.5923], ["N", 0.3281, 0.5, 0.5924], ["N", 0.4995, 0.8362, 0.5933], ["N", 0.4979, 0.3323, 0.5924], ["N", 0.6638, 0.6682, 0.5918], ["N", 0.8317, 0.002, 0.5925], ["N", 0.667, 0.1708, 0.594], ["N", 0.833, 0.5019, 0.5923], ["N", 0.0005, 0.8368, 0.5931], ["N", 0.9986, 0.3339, 0.5921], ["Ga", 0.1669, 0.6669, 0.5498], ["Ga", 0.3345, 0.0005, 0.5509], ["Ga", 0.1671, 0.1666, 0.5505], ["Ga", 0.3321, 0.4998, 0.5503], ["Ga", 0.5003, 0.8345, 0.5509], ["Ga", 0.4996, 0.3327, 0.5504], ["Ga", 0.6661, 0.6673, 0.5501], ["Ga", 0.833, 0.0003, 0.5505], ["Ga", 0.6665, 0.167, 0.5513], ["Ga", 0.8329, 0.4998, 0.5502], ["Ga", 0.0003, 0.8343, 0.5505], ["Ga", 0.9998, 0.3329, 0.5502], ["N", 0.0, 0.5, 0.5364], ["N", 0.1667, 0.8333, 0.5364], ["N", 0.0, 0.0, 0.5364], ["N", 0.1667, 0.3333, 0.5364], ["N", 0.3333, 0.6667, 0.5364], ["N", 0.3333, 0.1667, 0.5364], ["N", 0.5, 0.5, 0.5364], ["N", 0.6667, 0.8333, 0.5364], ["N", 0.5, 0.0, 0.5364], ["N", 0.6667, 0.3333, 0.5364], ["N", 0.8333, 0.6667, 0.5364], ["N", 0.8333, 0.1667, 0.5364], ["Ga", 0.0, 0.5, 0.4941], ["Ga", 0.1667, 0.8333, 0.4941], ["Ga", 0.0, 0.0, 0.4941], ["Ga", 0.1667, 0.3333, 0.4941], ["Ga", 0.3333, 0.6667, 0.4941], ["Ga", 0.3333, 0.1667, 0.4941], ["Ga", 0.5, 0.5, 0.4941], ["Ga", 0.6667, 0.8333, 0.4941], ["Ga", 0.5, 0.0, 0.4941], ["Ga", 0.6667, 0.3333, 0.4941], ["Ga", 0.8333, 0.6667, 0.4941], ["Ga", 0.8333, 0.1667, 0.4941], ["N", 0.1667, 0.6667, 0.4803], ["N", 0.3333, 1.0, 0.4803], ["N", 0.1667, 0.1667, 0.4803], ["N", 0.3333, 0.5, 0.4803], ["N", 0.5, 0.8333, 0.4803], ["N", 0.5, 0.3333, 0.4803], ["N", 0.6667, 0.6667, 0.4803], ["N", 0.8333, 1.0, 0.4803], ["N", 0.6667, 0.1667, 0.4803], ["N", 0.8333, 0.5, 0.4803], ["N", 0.0, 0.8333, 0.4803], ["N", 1.0, 0.3333, 0.4803], ["Ga", 0.1667, 0.6667, 0.438], ["Ga", 0.3333, 1.0, 0.438], ["Ga", 0.1667, 0.1667, 0.438], ["Ga", 0.3333, 0.5, 0.438], ["Ga", 0.5, 0.8333, 0.438], ["Ga", 0.5, 0.3333, 0.438], ["Ga", 0.6667, 0.6667, 0.438], ["Ga", 0.8333, 1.0, 0.438], ["Ga", 0.6667, 0.1667, 0.438], ["Ga", 0.8333, 0.5, 0.438], ["Ga", 0.0, 0.8333, 0.438], ["Ga", 1.0, 0.3333, 0.438], ["N", 0.0, 0.5, 0.4242], ["N", 0.1667, 0.8333, 0.4242], ["N", 0.0, 0.0, 0.4242], ["N", 0.1667, 0.3333, 0.4242], ["N", 0.3333, 0.6667, 0.4242], ["N", 0.3333, 0.1667, 0.4242], ["N", 0.5, 0.5, 0.4242], ["N", 0.6667, 0.8333, 0.4242], ["N", 0.5, 0.0, 0.4242], ["N", 0.6667, 0.3333, 0.4242], ["N", 0.8333, 0.6667, 0.4242], ["N", 0.8333, 0.1667, 0.4242], ["Ga", 0.0, 0.5, 0.3819], ["Ga", 0.1667, 0.8333, 0.3819], ["Ga", 0.0, 0.0, 0.3819], ["Ga", 0.1667, 0.3333, 0.3819], ["Ga", 0.3333, 0.6667, 0.3819], ["Ga", 0.3333, 0.1667, 0.3819], ["Ga", 0.5, 0.5, 0.3819], ["Ga", 0.6667, 0.8333, 0.3819], ["Ga", 0.5, 0.0, 0.3819], ["Ga", 0.6667, 0.3333, 0.3819], ["Ga", 0.8333, 0.6667, 0.3819], ["Ga", 0.8333, 0.1667, 0.3819], ["N", 0.1667, 0.6667, 0.368], ["N", 0.3333, 1.0, 0.368], ["N", 0.1667, 0.1667, 0.368], ["N", 0.3333, 0.5, 0.368], ["N", 0.5, 0.8333, 0.368], ["N", 0.5, 0.3333, 0.368], ["N", 0.6667, 0.6667, 0.368], ["N", 0.8333, 1.0, 0.368], ["N", 0.6667, 0.1667, 0.368], ["N", 0.8333, 0.5, 0.368], ["N", 0.0, 0.8333, 0.368], ["N", 1.0, 0.3333, 0.368], ["H", 0.3333, 1.0, 0.346], ["H", 0.1667, 0.1667, 0.346], ["H", 0.3333, 0.5, 0.346], ["H", 0.5, 0.8333, 0.346], ["H", 0.6667, 0.6667, 0.346], ["H", 0.6667, 0.1667, 0.346], ["H", 0.8333, 0.5, 0.346], ["H", 0.0, 0.8333, 0.346], ["H", 1.0, 0.3333, 0.346], ["Ga", 0.0011, 0.4992, 0.001], ["Ga", 0.166, 0.8367, 0.0006], ["Ga", 0.0033, 0.9997, 0.0007], ["Ga", 0.1682, 0.3353, 0.9987], ["Ga", 0.3348, 0.6666, 0.0019], ["Ga", 0.3343, 0.1698, 0.0011], ["Ga", 0.5024, 0.4983, 0.9976], ["Ga", 0.673, 0.8317, 0.9981], ["Ga", 0.4985, 0.9964, 0.0019], ["Ga", 0.6671, 0.3279, 0.0005], ["Ga", 0.8315, 0.6615, 0.9989], ["Ga", 0.8344, 0.1617, 0.0004], ["N", 0.1675, 0.6688, 0.0141], ["N", 0.3336, 0.0017, 0.0147], ["N", 0.1677, 0.1704, 0.0141], ["N", 0.3366, 0.5003, 0.0131], ["N", 0.5045, 0.8308, 0.0136], ["N", 0.5047, 0.3343, 0.0137], ["N", 0.6665, 0.6637, 0.0134], ["N", 0.8356, 0.998, 0.014], ["N", 0.6673, 0.1627, 0.0139], ["N", 0.8331, 0.4945, 0.0138], ["N", 0.9981, 0.8294, 0.0137], ["N", 0.9998, 0.3311, 0.0136], ["Ga", 0.1666, 0.6673, 0.0563], ["Ga", 0.3331, 0.0004, 0.0565], ["Ga", 0.1666, 0.1676, 0.0561], ["Ga", 0.3343, 0.4995, 0.0557], ["Ga", 0.5016, 0.8328, 0.056], ["Ga", 0.501, 0.3343, 0.0559], ["Ga", 0.6663, 0.6662, 0.0553], ["Ga", 0.8333, 0.9992, 0.056], ["Ga", 0.6671, 0.1666, 0.0563], ["Ga", 0.8331, 0.4996, 0.056], ["Ga", 0.9992, 0.8324, 0.0559], ["Ga", 0.0002, 0.3328, 0.0559], ["N", 0.0, 0.5, 0.07], ["N", 0.1667, 0.8333, 0.07], ["N", 0.0, 0.0, 0.07], ["N", 0.1667, 0.3333, 0.07], ["N", 0.3333, 0.6667, 0.07], ["N", 0.3333, 0.1667, 0.07], ["N", 0.5, 0.5, 0.07], ["N", 0.6667, 0.8333, 0.07], ["N", 0.5, 0.0, 0.07], ["N", 0.6667, 0.3333, 0.07], ["N", 0.8333, 0.6667, 0.07], ["N", 0.8333, 0.1667, 0.07], ["Ga", 0.0, 0.5, 0.1123], ["Ga", 0.1667, 0.8333, 0.1123], ["Ga", 0.0, 0.0, 0.1123], ["Ga", 0.1667, 0.3333, 0.1123], ["Ga", 0.3333, 0.6667, 0.1123], ["Ga", 0.3333, 0.1667, 0.1123], ["Ga", 0.5, 0.5, 0.1123], ["Ga", 0.6667, 0.8333, 0.1123], ["Ga", 0.5, 0.0, 0.1123], ["Ga", 0.6667, 0.3333, 0.1123], ["Ga", 0.8333, 0.6667, 0.1123], ["Ga", 0.8333, 0.1667, 0.1123], ["N", 0.1667, 0.6667, 0.1261], ["N", 0.3333, 1.0, 0.1261], ["N", 0.1667, 0.1667, 0.1261], ["N", 0.3333, 0.5, 0.1261], ["N", 0.5, 0.8333, 0.1261], ["N", 0.5, 0.3333, 0.1261], ["N", 0.6667, 0.6667, 0.1261], ["N", 0.8333, 1.0, 0.1261], ["N", 0.6667, 0.1667, 0.1261], ["N", 0.8333, 0.5, 0.1261], ["N", 0.0, 0.8333, 0.1261], ["N", 1.0, 0.3333, 0.1261], ["Ga", 0.1667, 0.6667, 0.1684], ["Ga", 0.3333, 1.0, 0.1684], ["Ga", 0.1667, 0.1667, 0.1684], ["Ga", 0.3333, 0.5, 0.1684], ["Ga", 0.5, 0.8333, 0.1684], ["Ga", 0.5, 0.3333, 0.1684], ["Ga", 0.6667, 0.6667, 0.1684], ["Ga", 0.8333, 1.0, 0.1684], ["Ga", 0.6667, 0.1667, 0.1684], ["Ga", 0.8333, 0.5, 0.1684], ["Ga", 0.0, 0.8333, 0.1684], ["Ga", 1.0, 0.3333, 0.1684], ["N", 0.0, 0.5, 0.1822], ["N", 0.1667, 0.8333, 0.1822], ["N", 0.0, 0.0, 0.1822], ["N", 0.1667, 0.3333, 0.1822], ["N", 0.3333, 0.6667, 0.1822], ["N", 0.3333, 0.1667, 0.1822], ["N", 0.5, 0.5, 0.1822], ["N", 0.6667, 0.8333, 0.1822], ["N", 0.5, 0.0, 0.1822], ["N", 0.6667, 0.3333, 0.1822], ["N", 0.8333, 0.6667, 0.1822], ["N", 0.8333, 0.1667, 0.1822], ["Ga", 0.0, 0.5, 0.2245], ["Ga", 0.1667, 0.8333, 0.2245], ["Ga", 0.0, 0.0, 0.2245], ["Ga", 0.1667, 0.3333, 0.2245], ["Ga", 0.3333, 0.6667, 0.2245], ["Ga", 0.3333, 0.1667, 0.2245], ["Ga", 0.5, 0.5, 0.2245], ["Ga", 0.6667, 0.8333, 0.2245], ["Ga", 0.5, 0.0, 0.2245], ["Ga", 0.6667, 0.3333, 0.2245], ["Ga", 0.8333, 0.6667, 0.2245], ["Ga", 0.8333, 0.1667, 0.2245], ["N", 0.1667, 0.6667, 0.2384], ["N", 0.3333, 1.0, 0.2384], ["N", 0.1667, 0.1667, 0.2384], ["N", 0.3333, 0.5, 0.2384], ["N", 0.5, 0.8333, 0.2384], ["N", 0.5, 0.3333, 0.2384], ["N", 0.6667, 0.6667, 0.2384], ["N", 0.8333, 1.0, 0.2384], ["N", 0.6667, 0.1667, 0.2384], ["N", 0.8333, 0.5, 0.2384], ["N", 0.0, 0.8333, 0.2384], ["N", 1.0, 0.3333, 0.2384], ["H", 0.3333, 1.0, 0.2604], ["H", 0.1667, 0.1667, 0.2604], ["H", 0.3333, 0.5, 0.2604], ["H", 0.5, 0.8333, 0.2604], ["H", 0.6667, 0.6667, 0.2604], ["H", 0.6667, 0.1667, 0.2604], ["H", 0.8333, 0.5, 0.2604], ["H", 0.0, 0.8333, 0.2604], ["H", 1.0, 0.3333, 0.2604], ["O", 0.1677, 0.8167, 0.6461], ["O", 0.6464, 0.61, 0.6869], ["O", 0.0741, 0.1084, 0.9104], ["O", 0.8156, 0.7374, 0.7328], ["O", 0.8157, 0.1336, 0.9602], ["O", 0.9902, 0.2414, 0.8617], ["Ge", 0.2182, 0.8223, 0.767], ["O", 0.079, 0.1067, 0.7481], ["O", 0.4834, 0.8579, 0.8091], ["O", 0.0262, 0.0053, 0.9617], ["Ge", 0.6617, 0.8414, 0.8724], ["O", 0.6004, 0.174, 0.8614], ["Sc", 0.9537, 0.5927, 0.8261], ["O", 0.8259, 0.0016, 0.8861], ["O", 0.5911, 0.9473, 0.8639], ["Sc", 0.6181, 0.7129, 0.7381], ["Ge", 0.0013, 0.1705, 0.6683], ["O", 0.6611, 0.8368, 0.6467], ["Ge", 0.1578, 0.5042, 0.9438], ["Sc", 0.1812, 0.9448, 0.8333], ["Sc", 0.8452, 0.497, 0.9334], ["O", 0.1379, 0.6433, 0.6976], ["O", 0.8289, 0.31, 0.913], ["O", 0.1087, 0.9609, 0.7935], ["Sc", 0.8998, 0.8036, 0.7717], ["O", 0.3013, 0.7381, 0.748], ["O", 0.4771, 0.4896, 0.6438], ["O", 0.885, 0.9792, 0.7886], ["O", 0.1537, 0.3846, 0.7481], ["Sc", 0.2522, 0.5486, 0.7233], ["O", 0.3811, 0.1405, 0.9104], ["Sc", 0.759, 0.1619, 0.8764], ["O", 0.6733, 0.3666, 0.6475], ["O", 0.9742, 0.6239, 0.9044], ["O", 0.8445, 0.2306, 0.7577], ["O", 0.2774, 0.5274, 0.8097], ["Sc", 0.5029, 0.3235, 0.9343], ["O", 0.1374, 0.2544, 0.8031], ["Ge", 0.3316, 0.8424, 0.9474], ["Sc", 0.8735, 0.9684, 0.9338], ["O", 0.3368, 0.1926, 0.962], ["O", 0.4885, 0.9632, 0.7067], ["O", 0.4854, 0.9737, 0.9623], ["Ge", 0.7155, 0.5241, 0.6668], ["O", 0.9885, 0.0097, 0.6468], ["Sc", 0.4933, 0.6541, 0.6689], ["O", 0.3284, 0.8986, 0.853], ["O", 0.7071, 0.8282, 0.9593], ["O", 0.1475, 0.1659, 0.6908], ["Sc", 0.6773, 0.8929, 0.7984], ["Sc", 0.8647, 0.6842, 0.8811], ["O", 0.1768, 0.5411, 0.9082], ["Ge", 0.7863, 0.2487, 0.7908], ["Sc", 0.5238, 0.0453, 0.8261], ["Sc", 0.2716, 0.1571, 0.7252], ["O", 0.7788, 0.5529, 0.8479], ["O", 0.0084, 0.5003, 0.9604], ["Ge", 0.7194, 0.1857, 0.9388], ["O", 0.8597, 0.0361, 0.6921], ["Ge", 0.1635, 0.663, 0.6605], ["O", 0.3279, 0.1529, 0.6472], ["O", 0.1944, 0.8688, 0.9601], ["Sc", 0.6546, 0.001, 0.6785], ["Sc", 0.3171, 0.4238, 0.7777], ["O", 0.6964, 0.7822, 0.8396], ["Ge", 0.0138, 0.1046, 0.8751], ["Sc", 0.6793, 0.6027, 0.8169], ["Sc", 0.151, 0.9843, 0.669], ["Sc", 0.9602, 0.6889, 0.7133], ["Sc", 0.855, 0.3453, 0.6747], ["O", 0.5003, 0.4243, 0.8061], ["O", 0.6613, 0.2942, 0.958], ["O", 0.3036, 0.6746, 0.9605], ["Sc", 0.1977, 0.0541, 0.9357], ["O", 0.3201, 0.674, 0.6465], ["O", 0.0006, 0.3084, 0.6937], ["O", 0.4346, 0.2826, 0.6993], ["O", 0.9201, 0.3916, 0.8107], ["O", 0.3343, 0.5039, 0.6906], ["O", 0.8538, 0.1798, 0.6471], ["Ge", 0.4638, 0.257, 0.7948], ["O", 0.3587, 0.2502, 0.7656], ["O", 0.0641, 0.7798, 0.7501], ["O", 0.5112, 0.4876, 0.958], ["O", 0.6727, 0.4864, 0.9136], ["O", 0.0404, 0.7618, 0.8557], ["O", 0.8301, 0.5081, 0.6918], ["O", 0.6193, 0.2422, 0.7918], ["O", 0.685, 0.1944, 0.6903], ["O", 0.8146, 0.671, 0.6443], ["O", 0.6205, 0.0618, 0.913], ["O", 0.379, 0.1158, 0.8188], ["Sc", 0.6679, 0.6551, 0.934], ["O", 0.0155, 0.5141, 0.6449], ["Sc", 0.3063, 0.7115, 0.8236], ["O", 0.5903, 0.7121, 0.8979], ["Sc", 0.8065, 0.8333, 0.6779], ["O", 0.087, 0.0402, 0.8518], ["O", 0.8148, 0.6226, 0.9607], ["O", 0.1482, 0.2999, 0.6456], ["O", 0.8561, 0.8037, 0.9133], ["O", 0.6077, 0.8036, 0.6998], ["Sc", 0.1524, 0.6839, 0.8844], ["Ge", 0.066, 0.0923, 0.7863], ["Ge", 0.4655, 0.9057, 0.7416], ["O", 0.7306, 0.1018, 0.8135], ["O", 0.422, 0.569, 0.7478], ["O", 0.1763, 0.3731, 0.9596], ["O", 0.1253, 0.5709, 0.8478], ["O", 0.1743, 0.7594, 0.8026], ["O", 0.604, 0.8911, 0.7557], ["Sc", 0.0906, 0.3851, 0.8283], ["O", 0.3805, 0.9828, 0.7628], ["O", 0.9832, 0.8311, 0.6875], ["Sc", 0.3292, 0.3334, 0.6702], ["O", 0.3118, 0.8416, 0.9105], ["Sc", 0.4494, 0.0266, 0.8879], ["Sc", 0.9821, 0.2143, 0.7323], ["Sc", 0.4766, 0.1319, 0.6815], ["O", 0.2769, 0.0122, 0.7016], ["O", 0.6799, 0.7224, 0.7822], ["O", 0.518, 0.0197, 0.6489], ["O", 0.8594, 0.642, 0.7964]]}, "definitions": "The barrier for holes is the channel's valence edge less the insulator's, and that for electrons is the insulator's conduction edge less the channel's. By our own rule, the glass's valence edge passes over one filled level for every 20 anions, which in oxides usually puts it 0.2 to 0.7 eV under the highest, and with nitrogen can put it further. Its conduction edge passes over up to as many empty levels that are spread over fewer than ten atoms.", "run_times": ["r²SCAN and HSE06 on the channel's crystal (4 atoms): 11 s on 16 vCPUs (Intel Xeon).", "melt, quench and vibrations of the glass with PET-MAD, 6 runs (106 atoms): 1,790 to 2,184 s each on 4 vCPUs (AMD EPYC).", "r²SCAN relaxation of the glass in the DFT code, 6 runs (106 atoms): 248 to 671 s each on 16 vCPUs (AMD EPYC, Intel Xeon).", "levels of the glass in the DFT code, once with HSE06 and twice with dielectric-dependent PBE0, 6 runs (106 atoms): 254 to 544 s each on 16 vCPUs (AMD EPYC, Intel Xeon).", "melt and quench of the insulator on the channel with PET-MAD, 10 runs (291 atoms): 584 to 1,786 s each on 16 vCPUs (AMD EPYC, Intel Xeon).", "r²SCAN relaxation of the stack in the DFT code, 10 runs (381 atoms): 307 to 1,155 s each on 16 vCPUs (AMD EPYC, Intel Xeon)."]}